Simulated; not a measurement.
{"formula": "PrOs2", "space_group": "Fd-3m", "property": "plasma frequency and Fermi velocity", "method": {"name": "r²SCAN", "program": "Our DFT code and BoltzTraP2 26.3.1", "known_error": "In our tests on 28 metals, its plasma frequencies missed the measured ones by 13% in the median and were mostly too high, most of all in the magnets Fe and FeSn, at 1.7 and 2.6 times the measured."}, "notes": ["BoltzTraP2 interpolated the bands from 72 irreducible k-points. The sums over the Fermi surface are at 300 K, without spin–orbit coupling. The plasma frequency is Drude's, unscreened. All electrons are taken to have one mean free path λ, which isn't calculated. Correlations that make electrons heavier are left out.", "The remaining notes are on the crystal's structure and ground state.", "A real form can lie above another if it is made at high pressure or temperature. DFT can also misrank two forms, as r²SCAN puts rutile above anatase, and hcp Co above bcc.", "Pr is calculated as trivalent, with its 4f electrons held in the core, so their moment and levels are left out. Its PAW file is pslibrary's, regenerated with an added f projector that was set by agreement with VASP.", "The ground state's values with spin–orbit coupling are our DFT code's without it, plus the changes that VASP finds in r²SCAN, since our DFT code can't add it with our PAW files that hold 4f electrons in the core."], "caution": "The crystal's structure or ground state is in some doubt; see the notes after the results.", "values": {"plasma_frequency_eV": 4.1, "rms_fermi_velocity_1e5_m_per_s": 3.24, "resistivity_times_mean_free_path_1e-16_ohm_m2": 10.9}, "structure": {"origin_choice": 2, "cell": {"a": 7.698}, "sites": [["Pr", "8a", 0.125, 0.125, 0.125], ["Os", "16d", 0.5, 0.5, 0.5]], "relaxed_in": "r²SCAN", "starting_structure": "a measured one from the Crystallography Open Database"}, "ground_state": {"method": "r²SCAN", "program": "our DFT code", "energy_above_hull_meV_per_atom": 41, "magnetic_order_without_4f_moments": "none"}, "notes_on_the_results": {"notes": ["On their own k-mesh, these sums have 1.17 states per eV and atom at the Fermi level.", "The remaining notes are on the crystal's structure and ground state.", "Another structure of this formula, one from the Materials Project in space group P6_3/mmc, lies 32 meV per atom below the crystal."]}, "run_times": {"this_property": ["Our DFT code, r²SCAN single point with band energies, 3 runs (6 atoms, 7×7×7 k-mesh): from 7 s (bands at 35 k-points) to 16 s (bands at 320 k-points) on 4 vCPUs (AMD EPYC), summing to 31 s.", "BoltzTraP2, band interpolation and Boltzmann transport, 2 runs (6 atoms): 6 s (9 bands, 35 irreducible k-points) and 6 s (10 bands, 72 irreducible k-points) on 4 vCPUs (AMD EPYC).", "Together these used 2.9 vCPU-minutes."]}}